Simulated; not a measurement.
{"formula": "C28H28CdCl2N8", "space_group": "P-1", "property": "band gap", "method": {"name": "HSE06, without phonons or spin–orbit coupling, but for the values that name the coupling", "program": "dft", "known_error": "In our tests on ten ionic halides to which it gave 4 to 6 eV, HSE06 was 1.1 to 2.6 eV narrower than the measured band gap."}, "notes": ["Coordinates of k are in the reciprocal axes of the conventional cell."], "values": {"band_gap_eV": 4.88, "gap_type": "indirect, but nearly direct", "valence_top_at": "zone-boundary point k = (0, 0.5, 0)", "conduction_bottom_at": "zone-boundary point k = (0, 0.5, −0.5)", "least_direct_gap_eV": 4.9, "least_direct_gap_at": "zone-boundary point k = (0, 0.5, −0.5)", "band_gap_with_spin_orbit_eV": 4.88}, "structure": {"cell": {"a": 7.772, "b": 8.842, "c": 11.107, "alpha": 110.57, "beta": 91.05, "gamma": 108.95}, "sites": [["Cd", "1a", 0, 0, 0], ["C", "2i", 0.01, 0.2075, 0.3149], ["C", "2i", 0.0433, 0.3039, 0.8645], ["C", "2i", 0.0568, 0.6064, 0.1618], ["C", "2i", 0.0773, 0.708, 0.5937], ["C", "2i", 0.2231, 0.7877, 0.7898], ["C", "2i", 0.2338, 0.8125, 0.1052], ["C", "2i", 0.3019, 0.0668, 0.5174], ["C", "2i", 0.3591, 0.6266, 0.6073], ["C", "2i", 0.369, 0.14, 0.6499], ["C", "2i", 0.3919, 0.6319, 0.3838], ["C", "2i", 0.3928, 0.635, 0.1591], ["C", "2i", 0.3914, 0.1415, 0.4342], ["C", "2i", 0.4563, 0.7058, 0.5165], ["C", "2i", 0.4757, 0.71, 0.3002], ["N", "2i", 0.0686, 0.8248, 0.1003], ["N", "2i", 0.0818, 0.8412, 0.8068], ["N", "2i", 0.2243, 0.7048, 0.6621], ["N", "2i", 0.2324, 0.6818, 0.1413], ["H", "2i", 0.0189, 0.4938, 0.1868], ["H", "2i", 0.0519, 0.6538, 0.489], ["H", "2i", 0.1313, 0.1783, 0.3284], ["H", "2i", 0.1879, 0.3256, 0.8631], ["H", "2i", 0.1812, 0.9501, 0.4787], ["H", "2i", 0.2752, 0.5112, 0.3444], ["H", "2i", 0.2879, 0.4876, 0.5564], ["H", "2i", 0.3011, 0.0799, 0.7147], ["H", "2i", 0.3282, 0.8058, 0.8639], ["H", "2i", 0.3561, 0.8953, 0.0846], ["H", "2i", 0.3438, 0.0816, 0.3302], ["H", "2i", 0.3482, 0.4941, 0.1209], ["H", "2i", 0.4552, 0.648, 0.6897], ["H", "2i", 0.4906, 0.6837, 0.1003], ["Cl", "2i", 0.3513, 0.1978, 0.0726]], "relaxed_in": "r²SCAN+rVV10", "starting_structure": "a measured one from the Crystallography Open Database"}, "ground_state": {"method": "r²SCAN+rVV10", "program": "dft", "energy_above_hull_meV_per_atom": 188, "band_gap_eV": 4.05, "magnetic_order": "none"}, "notes_on_the_results": {"notes": ["Spin–orbit coupling doesn't change the gap in r²SCAN on this structure, and so is taken not to change HSE06's."]}, "run_times": {"this_property": ["HSE06 single point with band energies (67 atoms, 12 k-points, bands at 6 k-points): 41 s on 32 vCPUs (AMD EPYC).", "r²SCAN single point, 2 runs (67 atoms): 11 s (18 k-points) and 26 s (60 k-points) on 16 vCPUs.", "r²SCAN single point with band energies, 2 runs (67 atoms, 18 k-points): 26 s (bands at 67 k-points) and 49 s (bands at 95 k-points) on 16 vCPUs (AMD EPYC).", "r²SCAN+SOC single point with band energies (67 atoms, 18 k-points, with a search for the band edges over many further k-points): 44 s on 16 vCPUs (AMD EPYC).", "Together these used 63 vCPU-minutes.", "Of these, the runs added for a study of the band edges with spin–orbit coupling (methods run: r²SCAN, r²SCAN+SOC) used 42 vCPU-minutes.", "A calculation may also rest on runs that weren't added for it."]}}